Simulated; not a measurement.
{"property": "adsorption energy", "adsorbate": "Ti(OMe)4", "adsorbate_name": "tetramethoxotitanium", "adsorbate_formula": "C4H12O4Ti", "surface": "α-cristobalite SiO₂(101) with 4.9 single silanols per nm²", "series": ["Adsorption of compounds of Ti on α-cristobalite SiO₂(101) with 4.9 single silanols per nm², changing the ligands", "Adsorption of the compounds M(OMe)4 on α-cristobalite SiO₂(101) with 4.9 single silanols per nm², changing the central atom M", "Adsorption of Ti(OMe)4 on hydroxylated crystalline oxides, changing the oxide", "Adsorption of Ti(OMe)4 on hydroxylated SiO₂, changing its form and face", "Adsorption of Ti(OMe)4 on the metals, nitrides and oxides that meet in selective deposition, changing the surface"], "definition": "The energy of the slab with one adsorbate, less those of the relaxed clean slab and the free adsorbate, so that a negative one means binding. It has no zero-point, thermal or spin–orbit term.", "method": "Plane-wave PAW DFT, with a dipole correction and Gaussian smearing of 0.01 eV, extrapolated to none. r²SCAN+rVV10 relaxed the slabs at a cutoff of 570 eV with the Γ point. rev-vdW-DF2, RPBE-D3, HSE06-D3 and ωB97M-V are self-consistent single points on those structures, at 510 eV (570 for ωB97M-V). D3 is the dftd3 library's, with zero damping for RPBE and Becke–Johnson damping for HSE06. The free adsorbate is in a box, at Γ, relaxed from a conformer that the learned potential OrbMol chose. The DFT code's cutoffs are the middle of a smooth edge, and its single points have its search for lower electronic states. The slab's runs have no spin, and that with the adsorbate was tested for a magnetic state.", "slab": "The slab was cut from the bulk crystal, with two sheets of tetrahedra. Its lowest layers are held at the bulk's places, and their cut bonds are capped with H. Its top was annealed with the learned potential PET-MAD-S 1.6, and r²SCAN+rVV10 then chose among several forms. Its cell has 64 O, 32 Si and 16 H, and one adsorbate on one side, which is 0.61 per nm².", "search": "The learned potential PET-MAD with D3 and another learned potential proposed poses from 240 starts and 48 further moves. DFT took a few steps in 10 trials, and went on to relax 4. The search was for the whole molecule, and didn't look for its reactions, whose products may lie much lower. Starts were put in contact, so a barrier may lie between the gas and a structure here.", "known_errors": "Against 14 measured energies of small molecules on hydroxylated silica, r²SCAN+rVV10 failed our check. It missed them by 0.51 eV on average (95% of their mean), mostly binding too strongly, and changes between like cases by 0.30 eV (326%). The other methods' errors in the energies were 83% in rev-vdW-DF2, 78% in RPBE-D3, 101% in HSE06-D3 and 93% in ωB97M-V. All but one of those cases set a powder against the best site of a small patch of glass, which has deep hollows and strained Si. They leave out additions across a Si–O bond, by a rule made after the first results. On quartz, the one crystal, r²SCAN+rVV10's error was 5%. None of those adsorbates had Ti. In 76 adsorptions of molecules on silicon and, less often, its oxide and nitride, mostly weak ones, the mean differences from our values corrected to CCSD(T) were 8% (0.05 eV) for r²SCAN+rVV10, 10% for rev-vdW-DF2, 12% for ωB97M-V, 15% for RPBE-D3 and 17% for HSE06-D3. In 70 random cases, two searches that were at least as thorough as this one differed by over 0.05 eV in five (by up to 1.2 eV, or about 50%), and in a sixth only one of them found a minimum with the molecule whole. So a lower structure is missed in a few per cent or more. In 25 cases, 1.3 to 2 times the area moved the energy by 0.02 eV on average (1%), and 0.19 at most. In 27 cases on nine crystalline faces, a slab half as thick again moved it by 0.01 eV on average (1%) and 0.08 at most, but on rutile TiO₂(110) the thickness moved it by up to 0.3 eV (12%).", "notes": ["The energies count from a single molecule, but its vapour can be largely dimers or larger clusters, from which it would bind less strongly."], "adsorption_energy_eV": {"r²SCAN+rVV10": -1.22, "rev-vdW-DF2": -1.07, "RPBE-D3": -1.09, "HSE06-D3": -1.24, "ωB97M-V": -1.19}, "agreement": "The 5 functionals agree on the sign. They span 0.17 eV, or 14% of r²SCAN+rVV10's value.", "log10_of_the_desorption_rate_per_s": {"about": "Only an estimate, which takes the binding energy for the barrier. Its prefactor of 1e16 per second is assumed, and could be off by two or three powers of ten. Each 0.1 eV of error in the energy is about another, and r²SCAN+rVV10 mostly binds too strongly, so the true rate is probably higher, and may lie outside the range. A reaction may come first.", "150 °C": {"r²SCAN+rVV10": 1, "range_over_the_functionals": [1, 3]}, "300 °C": {"r²SCAN+rVV10": 5, "range_over_the_functionals": [5, 7]}}, "in_r²SCAN+rVV10": {"geometry": {"about": "A bond here is a distance within 0.4 Å of the sum of two covalent radii, or 0.3 Å with H.", "binding": "No atom of it is within bonding distance of the surface. It accepts 3 hydrogen bonds.", "hydrogen_bonds_ang": [{"surface O–H···O": 1.76}, {"surface O–H···O": 1.79}, {"surface O–H···O": 1.98}], "height_of_its_lowest_C_over_the_outermost_O_ang": 0.95, "its_most_changed_bonds_free_and_adsorbed_ang": {"Ti–O": [[1.804, 1.863], [1.804, 1.758], [1.804, 1.83], [1.804, 1.789]], "C–O": [[1.401, 1.436], [1.401, 1.424], [1.401, 1.407], [1.401, 1.404]]}, "largest_move_in_the_slab_but_for_H_ang": {"O": 0.42}, "shortest_distance_to_its_periodic_images_ang": 5.95}, "parts_of_the_energy_eV": {"straining_the_slab": 0.36, "straining_the_adsorbate": 0.14, "between_its_periodic_images_without_the_slab": -0.01, "joining_the_two_in_those_shapes": -1.71}, "rVV10's_term_within_the_whole_eV": -0.43, "bader_charges_e": {"net_on_the_adsorbate's_atoms": 0.08, "at_its_closest_bonds_before_and_after": {"surface H (which had bonds to 1 O)": [0.62, 0.64], "adsorbate O (which had bonds to 1 C and 1 Ti)": [-1.17, -1.17]}}, "dipole_of_the_free_adsorbate_debye": 0.04, "shift_of_the_vacuum_level_on_adsorption_eV": -0.76, "other_relaxed_structures": [{"binding": "Its Ti is bonded to 1 O of the surface. It accepts 2 hydrogen bonds.", "closest_bonds": ["adsorbate Ti (which had bonds to 4 O) to surface O (which had bonds to 1 H and 1 Si), 2.39 Å"], "energy_from_the_same_zero_eV": -1.18}], "structure": {"about": "In Å, from the slab's nearest atom, with z along the outward normal.", "cell_ang": [[12.857, 0.0, 0.0], [-2.052, 12.692, 0.0], [0.0, 0.0, 32.0]], "adsorbate": ["Ti 1.26 -2.21 1.64", "C 1.87 -5.13 0.63", "O 1.45 -3.88 1.13", "H 1.60 -5.91 1.34", "H 1.37 -5.31 -0.32", "H 2.95 -5.12 0.48", "C 3.90 -1.10 1.95", "O 2.74 -1.21 1.11", "H 3.66 -0.49 2.83", "H 4.69 -0.61 1.38", "H 4.24 -2.08 2.28", "C -1.59 -1.95 0.76", "O -0.26 -1.46 0.94", "H -2.27 -1.44 1.44", "H -1.63 -3.03 0.95", "H -1.91 -1.77 -0.27", "C 1.32 -2.98 4.58", "O 1.21 -2.18 3.43", "H 2.18 -2.66 5.17", "H 1.46 -4.04 4.30", "H 0.41 -2.89 5.18"], "nearest_atoms_of_the_slab": ["H 0.00 0.00 0.00", "H 3.52 -2.17 -0.19", "H 3.11 0.38 0.00", "O 3.79 1.02 -0.24", "O -0.27 -3.83 -1.73", "O 0.87 -7.12 -2.17", "O -1.47 -0.51 -2.59", "O 0.17 0.62 -0.74", "O 4.08 -2.82 -0.65", "O -3.94 -0.61 -1.71", "O -1.80 -5.54 -0.36", "O 2.24 -3.66 -2.47", "O 3.46 -6.99 -1.72", "O -2.86 -3.96 -2.16", "Si 2.19 -7.99 -1.81", "H 6.64 -2.69 -0.12", "Si 0.04 -0.09 -2.20", "H -1.65 -6.49 -0.32", "Si -2.94 0.15 -2.71", "O 1.84 -8.69 -0.38", "Si -1.54 -4.83 -1.80", "O 4.63 -4.66 -2.35", "Si 3.79 -3.30 -2.16", "Si 0.77 -3.03 -2.68", "O 0.89 -1.48 -2.23", "O -5.39 -2.22 -0.28", "Si -5.23 -1.58 -1.76", "Si 4.50 -6.22 -2.71"]}}, "orbital_levels_from_the_vacuum_eV": {"about": "A thin slab's edges differ from a thick crystal's, and may be those of either face. An empty level within 1.2 eV of the vacuum is left out.", "r²SCAN+rVV10": {"clean_slab_over_the_whole_zone": {"highest_filled": -8.31, "lowest_empty": -1.59}, "free_adsorbate": {"highest_filled": -6.44, "lowest_empty": -1.54}, "with_the_adsorbate_on_the_mesh": {"highest_filled": -6.83, "lowest_empty": -2.22, "shares_of_those_on_the_adsorbate": [0.98, 0.99]}}, "HSE06": {"clean_slab_over_the_whole_zone": {"highest_filled": -9.17, "lowest_empty": -1.4}, "free_adsorbate": {"highest_filled": -7.28}, "with_the_adsorbate_on_the_mesh": {"highest_filled": -7.65, "lowest_empty": -1.74, "shares_of_those_on_the_adsorbate": [0.98, 0.98]}}}, "runs_below": "They are those on the slab with its adsorbate, and any that ran out of memory. The references' had like inputs, and are left out with their warnings. The first steps were stopped after six on purpose, which the DFT code can call a failure.", "run_times": ["run in the DFT code that needed more memory, 3 runs: 54 to 166 s each on 8 vCPUs (AMD EPYC).", "relaxations with a learned potential, and not DFT (133 atoms): 58 s on one shared H100.", "search for poses with the learned potential PET-MAD-S 1.6.0 and D3 (133 atoms): 1,159 s on 16 vCPUs (Intel Xeon).", "r²SCAN+rVV10 first steps from several poses in the DFT code, 3 runs (133 atoms): 219 to 575 s each on 8 vCPUs (AMD EPYC).", "r²SCAN+rVV10 relaxation, 4 runs (133 atoms): 285 to 562 s each on 8 vCPUs (AMD EPYC).", "r²SCAN+rVV10 single point, 2 runs (133 atoms): 123 to 137 s each on 16 vCPUs (AMD EPYC).", "rev-vdW-DF2 and RPBE single points (133 atoms): 67 s on 8 vCPUs (AMD EPYC).", "HSE06 single point (133 atoms): 17 s on one H200.", "ωB97M-V single point (133 atoms): 26 s on one H200."]}